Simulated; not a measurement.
{"fragment": "Rh(cyclo[C(CH2)CHCHCHCH])", "formula": "RhC6H6", "face": "Rh(211)", "about": "Part of a network of reactions for the thermal atomic layer deposition of Rh on itself. The slab was cut from the crystal at rev-vdW-DF2's lattice (a = 3.811 Å), and is 8.4 Å thick, with its lowest 50% of atoms held. It has (111) terraces three atoms wide, between (100) steps. In rev-vdW-DF2's tests of this slab with Cl, CO and an adatom, a finer k-mesh than the energies' moved an energy of adsorption by up to 0.02 eV (1.3%), a wider cell (where the site was the same) by 0.006 eV (0.4%), and more held layers by 0.03 eV (1.7%), where the percentages are of those energies' mean size. The clean slab has no moment in rev-vdW-DF2, but r²SCAN+rVV10 has a magnetic state that is 2 meV an atom lower, which isn't used.", "method": "Plane-wave PAW DFT. rev-vdW-DF2 made the structures and vibrations, from starts that learned potentials proposed, and r²SCAN+rVV10, optB88-vdW and RPBE are single points on those structures. optB88-vdW is close kin to rev-vdW-DF2, so their agreement shows little, and RPBE has no dispersion, so it binds large fragments too weakly. A star marks what is adsorbed. Each fragment is alone in its cell on a clean face, where a film that grows is crowded and rough. Energies are electronic, with no zero-point energy unless they say so. The slab is Rh72, with its lowest 36 atoms held, in a cell of 1.07 nm² by 25 Å, with a dipole correction. Its k-mesh is 2×2 shifted for structures and 3×3 for energies, which are extrapolated from a Gaussian smearing of 0.2 eV. Each energy had a search for lower electronic states. rev-vdW-DF2's also tested for a magnet, and the other methods have spin only where it found one. Free molecules and solids were relaxed in rev-vdW-DF2 too, in cells and meshes of their own, and each method has one cutoff for them and the slab. Atoms count as bonded within 1.22 times the sum of their covalent radii plus 0.1 Å, and hollows of different stacking aren't told apart. Wavenumbers are with the slab held still, so by the reduced mass the stretch of a bond to one of its atoms is too low, by up to about half where that atom is much the lighter.", "search": "The learned potential PET-MAD relaxed 112 starts, which were made by docking it at random sites. It then tried 96 changes to the lowest. Another learned potential relaxed 144 more starts. DFT relaxed 5 of the proposed structures.", "known_errors": ["Against 9 binding energies of H, O and small molecules on Ru, Rh and Ir, derived from measurements, the mean absolute error was 0.33 eV (29% of the mean size) in rev-vdW-DF2, 0.49 (43%) in r²SCAN+rVV10, 0.33 (29%) in optB88-vdW and 0.29 (25%) in RPBE. In rev-vdW-DF2, all of them were too strong. RPBE's error is mostly that of NH₃ and two alkanes, which it binds too weakly or not at all. In rev-vdW-DF2, 7 differences between them of over 0.2 eV (0.61 on average) were 25% off, and 100% had the right sign. So rev-vdW-DF2 missed our pass mark (0.2 eV and 25%, with differences under 50% off and 85% right in sign). Trends between faces are barely tested. No measured case had a halogen, a precursor or a large ligand, or was on Mo or a compound.", "In all 26 whole reactions that were checked against tabulated enthalpies (of metal halides, carbonyls and RuO₄), all four methods put the way from the gaseous precursor to the film too far uphill, by a mean 1.6 to 1.9 eV a molecule (47% to 57% of the mean size). Their spread doesn't show this error, and how it's shared among the steps is unknown.", "A random 75 early fragments were searched again, about three times as hard and from another seed. In rev-vdW-DF2 that found a state over 0.1 eV lower (3% of a mean formation energy) in 6 of them, by at most 0.8 eV. The larger ones among them had had about 50 to 65 starts on PET-MAD, where later ones have 112."], "first_starts_that_became_something_else_on_PET-MAD": {"RhH(cyclo[C(CH2)CCHCHCH])*": 4, "Rh(cyclo[C(CH2)CCHCHCH])* + H*": 2}, "formation_energy_eV": {"reaction": "Rh(solid) + 6 CH4(g) → Rh(cyclo[C(CH2)CHCHCHCH])* + 9 H2(g)", "rev-vdW-DF2": 4.37, "r²SCAN+rVV10": 4.87, "optB88-vdW": 4.45, "RPBE": 6.51, "range": "2.14 eV, 42% of their mean size (0.50 eV without RPBE)", "signs": "agree"}, "in_rev-vdW-DF2": {"bonded": "Rh to 5 Rh; C to 1 Rh (×5)", "bonds_to_the_slab_Å": {"Rh1–Rh(s)": [2.55, 2.55, 2.58, 2.58, 2.64], "C5–Rh(s)": [2.33], "C6–Rh(s)": [2.14], "C8–Rh(s)": [2.19], "C10–Rh(s)": [2.19], "C12–Rh(s)": [2.14]}, "own_bonds_Å": {"Rh1–C2": 2.04, "C2–C5": 1.46, "C5–C6": 1.49, "C6–C8": 1.44, "C8–C10": 1.46, "C5–C12": 1.49, "C10–C12": 1.44}, "bader_charge_e": -0.14, "bader_charges_e": {"Rh1": 0.09, "C2": -0.13, "C5": -0.06, "C6": -0.09, "C8": -0.08, "C10": -0.08, "C12": -0.09}, "work_function_eV": {"clean": 5.15, "with_it": 4.37}, "d_band_centre_of_the_bonded_atoms_when_clean_eV": -1.71, "largest_move_of_a_slab_atom_Å": 0.24, "wavenumbers_cm-1": "104 111 113 145 169 184 279 315 324 397 485 578 601 602 629 749 750 773 804 859 867 932 958 965 1005 1032 1180 1197 1240 1301 1350 1358 1382 2910 2987 3075 3077 3096 3108", "poses_and_their_eV_above_it_on_the_structures_mesh": [["Rh to 5 Rh; C to 1 Rh (×5)", 0.0], ["Rh to 5 Rh; C to 1 Rh (×4)", 0.13], ["Rh to 5 Rh; C to 1 Rh (×3); C to 2 Rh", 0.15], ["Rh to 5 Rh; C to 1 Rh (×4)", 0.17], ["Rh to 5 Rh; C to 1 Rh (×3)", 0.24]], "structure_Å": "Rh1 0.00 0.00 0.74; C2 0.83 1.01 2.31; H3 1.35 0.20 2.84; H4 -0.07 1.36 2.84; C5 1.70 2.08 1.82; C6 1.34 3.52 1.94; H7 0.35 3.82 2.29; C8 2.55 4.28 2.10; H9 2.61 5.29 2.49; C10 3.68 3.35 2.10; H11 4.66 3.62 2.49; C12 3.18 2.02 1.94; H13 3.68 1.11 2.29; Rh(s) 1.20 -0.72 -1.39; Rh(s) -0.94 1.03 -1.39; Rh(s) 1.48 1.81 -0.48; Rh(s) -2.36 -0.75 0.03; Rh(s) -0.26 -2.46 0.03; Rh(s) 1.81 4.39 0.04; Rh(s) 3.94 2.65 0.04"}, "notes_on_the_results": {"doubts": ["It has a ring that lies on the slab, and holds its Rh by only one carbon, so it's well on the way to splitting."]}, "run_times": ["a search for a fragment's poses with the learned potential PET-MAD (85 atoms): 1,188 s on 16 vCPUs (Intel Xeon).", "relaxations with a learned potential, and not DFT (85 atoms): 26 s on one shared H100.", "rev-vdW-DF2 relaxation of a slab, 6 runs (72 to 85 atoms): 34 to 540 s each on 16 vCPUs (AMD EPYC, Intel Xeon).", "rev-vdW-DF2 single point on a slab, with a search for lower electronic states, 3 runs (72 to 85 atoms): 25 to 1,004 s each on 16 vCPUs (AMD EPYC, Intel Xeon).", "r²SCAN+rVV10 single point on a slab, with a search for lower electronic states, 2 runs (72 to 85 atoms): 122 to 373 s each on 16 vCPUs (AMD EPYC, Intel Xeon).", "optB88-vdW single point on a slab, with a search for lower electronic states, 2 runs (72 to 85 atoms): 38 to 161 s each on 16 vCPUs (AMD EPYC, Intel Xeon).", "RPBE single point on a slab, with a search for lower electronic states, 2 runs (72 to 85 atoms): 29 to 144 s each on 16 vCPUs (AMD EPYC, Intel Xeon).", "rev-vdW-DF2 force constants of an adsorbate by finite differences in the DFT code, 3 runs (85 atoms): 387 to 545 s each on 16 vCPUs (AMD EPYC, Intel Xeon)."]}